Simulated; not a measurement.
{"formula": "Rb2Ce2ZrSe6", "space_group": "C2/m", "property": "relaxed structure and formation energy", "method": {"name": "r²SCAN+rVV10", "program": "dft", "known_error": "On compounds with a large volume per atom in our tests, it missed measured formation enthalpies by 0.06 eV per atom and volumes by 1.7% on average. Its competing phases and elements may have used any of our builds. Put on one zero, their energies agreed within 0.13 meV per atom in nine of ten, but about one magnetic run in fifty ended in another state."}, "notes": ["A learned potential took the relaxation's first steps, and DFT finished it. No distortion of lower symmetry was looked for, except any that an order of spins or orbitals brings, so the crystal may be unstable against one.", "The hull is built from a list of measured and predicted phases of these elements, in the same method. Most of those were relaxed by a learned potential and then loosely by DFT, which in a few left the potential's cell as it was.", "In our tests the cohesive energies of 22 transition metals missed by 0.4 eV per atom on average, and a compound carries its elements' errors in proportion.", "A label such as Se1 counts that element's sites, in the structure's order.", "The formation energy is relative to bcc Rb, fcc Ce, ω-Zr (lower in r²SCAN+rVV10 than its usual form) and trigonal Se.", "Our list of phases has no other structure of this formula, so none was compared.", "r²SCAN leaves the 4f electron of trivalent Ce at the Fermi level, which can make an insulator a metal. A partly filled 4f shell has several states in r²SCAN, and a calculation can end in one that is up to 0.1 eV per atom above the lowest.", "Beside the open 4f shell of trivalent Ce, Eu or Yb, the gap in r²SCAN+rVV10 usually opens at the 4f levels, and was 4 to 8 times too narrow in our tests on five oxides.", "r²SCAN+rVV10 can choose the wrong magnetic order, or give one to a crystal that really has none.", "The moment on Ce is the spin alone, without the orbital moment, which opposes the spin and is usually larger."], "caution": "Some of these results are doubtful; see the notes after them.", "values": {"formation_energy_eV_per_atom": -1.871, "energy_above_hull_meV_per_atom": 24, "cohesive_energy_eV_per_atom": 4.83, "band_gap_eV": 0.61, "gap_is_direct": true, "least_direct_gap_eV": 0.61, "density_g_per_cm3": 4.6, "volume_Å3_per_atom": 33.33, "magnetic_order": "antiferromagnetic", "kind_of_order_is_decided_in_this_method": false, "net_moment_μB_per_formula_unit": 0.0, "dimensions_of_bonding": 3, "is_polar": false, "nearest_neighbours_Å": {"Zr–Se": 2.72, "Ce–Se": 2.97, "Rb–Se": 3.41}, "neighbours": {"Rb": "6 Se (2 at 3.41, 2 at 3.42 and 2 at 3.50 Å)", "Ce": "6 Se at 2.97 Å [CeSe₆ octahedron, angles 80 to 96°]", "Zr": "6 Se (2 at 2.72 and 4 at 2.73 Å) [ZrSe₆ octahedron]", "Se1": "1 Zr at 2.72 Å, 2 Ce at 2.97 Å and 2 Rb at 3.41 Å", "Se2": "1 Zr at 2.73 Å, 2 Ce at 2.97 Å and 2 Rb at 3.42 and 3.50 Å"}, "lowest_mixture_of_other_formulas": [{"formula": "RbCeSe2", "space_group": "R-3m", "share_of_atoms": 0.727, "formation_energy_eV_per_atom": -2.017, "structure_is_from": "the Materials Project"}, {"formula": "ZrSe2", "space_group": "P-3m1", "share_of_atoms": 0.273, "formation_energy_eV_per_atom": -1.57, "structure_is_from": "the Materials Project"}], "energy_above_that_mixture_meV_per_atom": 24}, "structure": {"cell": {"a": 7.323, "b": 12.522, "c": 8.382, "beta": 107.46}, "sites": [["Rb", "4g", 0, 0.1726, 0], ["Ce", "4h", 0, 0.3337, 0.5], ["Zr", "2c", 0, 0, 0.5], ["Se", "4i", 0.2384, 0, 0.3054], ["Se", "8j", 0.2223, 0.154, 0.6955]], "relaxed_in": "r²SCAN+rVV10", "before_relaxation": {"source": "a calculated one from the Alexandria database", "space_group": "C2/m", "cell": {"a": 7.31, "b": 12.519, "c": 8.543, "beta": 106.82}, "sites": [["Rb", "4g", 0, 0.1702, 0], ["Ce", "4h", 0, 0.3336, 0.5], ["Zr", "2c", 0, 0, 0.5], ["Se", "4i", 0.2451, 0, 0.3087], ["Se", "8j", 0.2222, 0.1562, 0.6921]]}}, "notes_on_the_results": {"notes": ["The lowest orders that were compared lie within 1 meV per magnetic atom of each other, so in this method the crystal would order only below about 10 K, if at all, unless other pairs of spins couple more strongly.", "Through its 6 Se, Ce shares edges with 3 Ce and 3 Zr. Through its 6 Se, Zr shares edges with 6 Ce. That count leaves out Rb.", "The magnetic order is undecided, since the lowest states are too close to rank with confidence.", "The gap depends on the order: in r²SCAN+rVV10 and on the same k-points, another state, with a net moment of 2.0 μB per formula unit, has a gap that is 0.09 eV narrower.", "The band gap is direct, at the zone-boundary point k = (0, 1, 0). The valence bands are as high at Γ, to within 0.01 eV. Here k is in the reciprocal axes of the conventional cell."]}, "run_times": {"relaxation_and_ground_state": ["The learned potential PET-MAD, first guess at the structure, which DFT may not use (11 atoms): 7 s on 4 vCPUs (AMD EPYC).", "r²SCAN+rVV10 single point (11 atoms, 24 k-points, spin-polarised): 2.8 min on 4 vCPUs (Intel Xeon).", "r²SCAN+rVV10 single point, 13 runs (spin-polarised): from 45 s (11 atoms, 4×4×4 k-mesh, light settings) to 2.1 min (11 atoms, 128 k-points) on 16 vCPUs (Intel Xeon), summing to 16 min.", "r²SCAN+rVV10 relaxation (11 atoms, 48 k-points, spin-polarised, 6 steps): 3.2 min on 16 vCPUs (Intel Xeon).", "r²SCAN+rVV10 single point (11 atoms, 63 k-points, light settings): 18 s on 4 vCPUs (Intel Xeon).", "r²SCAN+rVV10 single point, 2 runs (22 atoms, 32 k-points, spin-polarised, light settings): 39 to 68 s each on 16 vCPUs (Intel Xeon).", "r²SCAN+rVV10 single point with band energies, 2 runs (11 atoms, 100 k-points, spin-polarised): 1.7 min (bands at 32 k-points) and 3.9 min (bands at 136 k-points) on 16 vCPUs (Intel Xeon).", "Together these used 7.2 vCPU-hours."]}}